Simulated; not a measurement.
{"formula": "In3AlSb4", "space_group": "I-42m", "property": "Mössbauer parameters", "of": {"nucleus": "121Sb"}, "method": {"name": "r²SCAN+rVV10", "program": "dft", "known_error": "In our tests its isomer shifts missed 16 measured ones by 0.5 mm/s on average, and its quadrupole couplings missed 83 measured ones of various elements, three of them Sb's, by 10% in the median."}, "notes": ["The parameters are for atoms at rest. The coupling is eQVzz, for a tabulated quadrupole moment Q of −543 mb (Stone, IAEA, INDC(NDS)-0833, 2021).", "The isomer shift is against InSb, from the density at the nucleus by a straight line that is fitted to measured shifts. In our tests that line put InSb itself at +0.47 mm/s, and not at zero. How well it ranks similar crystals hasn't been tested.", "Spin–orbit coupling is left out, which can move the gradients at and beside In and Sb. In our tests it moved some heavy elements' by next to nothing, and Bi's in Bi₂Se₃ by over half.", "The remaining notes are on the crystal's structure and ground state.", "Without spin–orbit coupling, a narrow gap in r²SCAN+rVV10 of a compound of Sb, Te, Hg or Tl can be too wide as well as too narrow.", "With spin–orbit coupling a gap in r²SCAN+rVV10 is usually too narrow, so it needn't be nearer the real one than the gap without."], "values": {"sites": {"Sb": {"isomer_shift_mm_per_s": 0.72, "quadrupole_coupling_mm_per_s": 1.84, "Vzz_1e21_V_per_m2": -4.2, "asymmetry": 0.36, "Vzz_axis": "towards a neighbouring Al"}}}, "structure": {"cell": {"a": 6.427, "c": 12.842}, "sites": [["In", "2a", 0, 0, 0], ["In", "4d", 0, 0.5, 0.25], ["Al", "2b", 0, 0, 0.5], ["Sb", "8i", 0.2395, 0.2395, 0.3793]], "relaxed_in": "r²SCAN+rVV10", "starting_structure": "a guess, made by putting other elements into another crystal's structure, and relaxing or resizing it with learned potentials"}, "ground_state": {"method": "r²SCAN+rVV10", "program": "dft", "energy_above_hull_meV_per_atom": 1, "magnetic_order": "none"}, "notes_on_the_results": {"notes": ["By Löwdin's projections, Sb's valence shell holds 1.45 s and 3.54 p electrons, of which the p orbital along the axis of Vzz holds 1.19 electrons, and the two across it 1.18 each on average. These counts move charge from anions to cations, so they compare only between sites with like neighbours, and to about 0.03 electron. So small an imbalance says little about the gradient. In a few test crystals an s electron was worth about −19 mm/s of shift, and a p electron +1."]}, "run_times": {"this_property": ["r²SCAN+rVV10 single point with electric field gradients (8 atoms, 147 k-points): 17 s on 4 vCPUs (AMD EPYC).", "r²SCAN+rVV10 single point (8 atoms, 147 k-points): 16 s on 4 vCPUs (AMD EPYC).", "Together these used 2.2 vCPU-minutes."]}}